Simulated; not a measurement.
{"formula": "SrLa5F17", "space_group": "P1", "property": "refractive index and optical absorption", "method": {"name": "r²SCAN by independent particles, moved to HSE06's gap, without excitons, local fields, phonons or spin–orbit coupling", "program": "dft", "known_error": "In our tests on 54 crystals with direct gaps over 1.2 eV, it missed the refractive index measured below the gap by 3% on average, while Abbe numbers were about a quarter too high, and absorption near the edge was often only half the measured."}, "notes": ["r²SCAN misplaces the f levels of La, so the transitions from or to them are unreliable.", "The onsets rest on HSE06's gap, which is too narrow in such halides, and leave out excitons, which lower a real edge and so take back part of that error. In our tests on five, that gap lay from 1.5 eV under the measured edge of absorption to 0.3 above it.", "The remaining notes are on the crystal's structure and ground state.", "The gap of a halide in r²SCAN is typically 25 to 35% too narrow, by our tests."], "caution": "Some of these results are doubtful; see the notes after them.", "structure": {"cell": {"a": 7.118, "b": 7.215, "c": 7.342, "alpha": 89.28, "beta": 89.6, "gamma": 60.61}, "sites": [["Sr", "1a", 0.0011, 0.009, -0.0025], ["La", "1a", 0.3438, 0.3278, 0.0323], ["La", "1a", 0.3442, 0.0101, 0.5267], ["La", "1a", 0.6478, 0.3584, 0.5311], ["La", "1a", 0.6794, 0.6729, 0.0323], ["La", "1a", 0.9943, 0.6639, 0.5312], ["F", "1a", 0.0257, 1.0074, 0.6452], ["F", "1a", 0.0276, 0.6378, 0.2016], ["F", "1a", 0.2601, 1.0301, 0.2131], ["F", "1a", 0.299, 0.3774, 0.6947], ["F", "1a", 0.3167, 0.6861, 0.4738], ["F", "1a", 0.3693, 0.3096, 0.3607], ["F", "1a", 0.3497, 0.6587, 0.9999], ["F", "1a", 0.383, 0.0038, 0.8597], ["F", "1a", 0.6571, 0.646, 0.6958], ["F", "1a", 0.6643, 0.0032, 0.1074], ["F", "1a", 0.7062, 0.3468, 0.2072], ["F", "1a", 0.6618, 0.2883, 0.8516], ["F", "1a", 0.6568, 0.7094, 0.3614], ["F", "1a", 0.6809, 0.009, 0.5483], ["F", "1a", 0.9437, 0.7316, 0.8485], ["F", "1a", 0.9955, 0.3384, 0.4886], ["F", "1a", 1.0035, 0.3519, -0.0401]], "relaxed_in": "r²SCAN", "starting_structure": "a calculated one from the Materials Project"}, "values": {"refractive_index_at_long_wavelengths": 1.58, "electronic_permittivity": 2.49, "refractive_index_at_589_nm": 1.59, "birefringence_at_long_wavelengths": 0.008, "birefringence_at_589_nm": 0.008, "abbe_number": 93, "onset_of_direct_absorption_at_1_per_μm_eV": 9.02, "onset_above_band_gap_eV": 0.14, "onset_of_direct_absorption_at_10_per_μm_eV": 9.22, "direct_absorption_at_589_nm_per_μm": 0, "efficiency_of_an_ideal_solar_cell_0.5_μm_thick_by_direct_absorption_percent": 0.0}, "ground_state": {"method": "r²SCAN", "program": "dft", "energy_above_hull_meV_per_atom": 28, "magnetic_order": "none"}, "notes_on_the_results": {"notes": ["Every transition is moved up by 1.91 eV, which makes the least direct gap 8.88 eV, as in HSE06. That is also its band gap.", "The transition across r²SCAN's least direct gap, at Γ, is weak: its Kane energy 2|p|²/m is 0.04 eV, as a mean over polarisations. The first transition at that point whose mean Kane energy is 1 eV or more lies 2.04 eV higher.", "The polarisations' onsets lie close together: their spread, from where one reaches 1 per μm to where all do, is 0.05 eV.", "Up to 16 eV, the mean ε₂, smoothed, has peaks of 1.4 at 9.6 eV and 4.4 at 12.6 eV.", "Spin–orbit coupling, which is left out, narrows the band gap by 0.08 eV, and may move the onsets by as much.", "The remaining notes are on the crystal's structure and ground state.", "The crystal's relaxation moved far from the starting structure."]}, "run_times": {"this_property": ["HSE06 single point with band energies (23 atoms, 3×3×3 k-mesh, bands at 9 k-points): 75 s on 16 vCPUs (AMD EPYC).", "r²SCAN single point with independent-particle optics, 2 runs (23 atoms, 60 k-points): 28 s (1 k-point for the optics, 117 empty bands) and 9.8 min (145 empty bands) on 16 vCPUs (AMD EPYC).", "Together these used 3.1 vCPU-hours."]}}